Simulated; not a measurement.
{"formula": "Na2AgNiO4", "space_group": "P2/m", "property": "band gap", "method": {"name": "HSE06, without phonons or spin–orbit coupling", "program": "dft", "known_error": "In our tests on 44 magnetic insulators of 3d metals, HSE06 missed the measured gap, mostly an edge of absorption, by 0.7 eV on average, and was usually too wide."}, "notes": ["The least direct gap is taken within one spin.", "HSE06's band edges were sought on its k-mesh, at points where the ground state's bands lie at or near their edges, and where its own levels pointed to a narrower gap. So a place that symmetry doesn't fix is usually taken from those bands, and is only rough.", "HSE06 can hold up moments and open a false gap in a compound that is really a metal, as many with one d electron or a mixed valence are.", "Coordinates of k are in the reciprocal axes of the conventional cell.", "The remaining notes are on the crystal's structure and ground state.", "r²SCAN+U can choose the wrong magnetic order, or give one to a crystal that really has none."], "caution": "The crystal's structure or ground state is in some doubt; see the notes after the results.", "values": {"band_gap_eV": 1.55, "gap_type": "between opposite spins", "valence_top_at": "zone-boundary point k = (0.5, 0, 0)", "conduction_bottom_at": "near k = (0, 0.27, 0.5)", "least_direct_gap_eV": 1.92, "least_direct_gap_at": "near k = (0.5, 0.24, 0)", "sizes_of_the_largest_moments_within_atomic_spheres_μB": {"Ni": 1.0}}, "structure": {"cell": {"a": 5.791, "b": 2.919, "c": 5.973, "beta": 116.26}, "sites": [["Na", "1a", 0, 0, 0], ["Na", "1f", 0, 0.5, 0.5], ["Ag", "1e", 0.5, 0.5, 0], ["Ni", "1g", 0.5, 0, 0.5], ["O", "2m", 0.308, 0, 0.7596], ["O", "2n", 0.2798, 0.5, 0.3171]], "relaxed_in": "r²SCAN+U (U = 2.4 eV on Ni)", "starting_structure": "a calculated one from the Alexandria database"}, "ground_state": {"method": "r²SCAN+U", "program": "dft", "energy_above_hull_meV_per_atom": 79, "band_gap_eV": 0.41, "magnetic_order": "ferromagnetic", "kind_of_order_is_decided_in_this_method": false}, "notes_on_the_results": {"notes": ["The valence top is in the majority spin, and the conduction bottom in the other.", "The remaining notes are on the crystal's structure and ground state.", "The magnetic order is undecided, since the lowest states are too close to rank with confidence.", "The gap depends on the order: in r²SCAN+U and on the same k-points, another state, with opposed spins and no net moment, has a gap that is 0.11 eV wider."]}, "run_times": {"this_property": ["HSE06 single point with band energies (8 atoms, 80 k-points, bands at 7 k-points, spin-polarised): 19 s on 16 vCPUs (Intel Xeon)."]}}